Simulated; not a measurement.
{"formula": "Tl2(SeO3)3", "space_group": "P2_1/c", "property": "effective masses", "method": {"name": "r²SCAN+rVV10 without spin–orbit coupling or phonons, as the bare bands' conductivity masses, averaged over each edge's carriers at 300 K", "program": "The DFT code and BoltzTraP2 26.3.1", "known_error": "We have no test on bands as narrow as its holes', whose masses depend strongly on the functional, and whose real carriers often hop as small polarons, while in our tests the electrons' masses of 12 semiconductors were 8% off HSE06's."}, "notes": ["The layers lie in the ab plane.", "A carrier's mass is the harmonic mean over directions.", "The distance to the next band is the least at one k-point, among the states within 0.1 eV of the edge.", "A density-of-states mass gives the effective density of states at 300 K, and can lie under the conductivity mass where a band isn't parabolic.", "Coordinates of k are in the reciprocal axes of the conventional cell.", "The remaining notes are on the crystal's structure and ground state.", "The gap in r²SCAN+rVV10 is typically 20 to 30% too narrow, by our tests."], "values": {"electron_mass_mₑ": 1.9, "electron_masses_by_direction_mₑ": {"along b": 0.91, "at 17° from the normal to the bc plane": 4.0, "at 17° from c": 4.7}, "electron_mass_within_layers_mₑ": 1.5, "electron_density_of_states_mass_mₑ": 3.0, "effective_density_of_conduction_states_at_300_K_per_cm3": 1.3e+20, "conduction_bottom_at": "near k = (0.36, 0, −0.19)", "distance_to_the_next_conduction_band_eV": 0.0, "hole_mass_mₑ": 18, "hole_masses_by_direction_mₑ": {"at 13° from the normal to the bc plane": 12, "at 13° from c": 23, "along b": 27}, "hole_mass_within_layers_mₑ": 18, "hole_density_of_states_mass_mₑ": 14, "effective_density_of_valence_states_at_300_K_per_cm3": 1.3e+21, "valence_top_at": "zone-boundary point k = (0.5, 0.5, 0)", "distance_to_the_next_valence_band_eV": 0.0}, "structure": {"cell": {"a": 4.535, "b": 11.294, "c": 16.783, "beta": 98.77}, "sites": [["Tl", "4e", 0.1042, 0.1492, 0.376], ["Tl", "4e", 0.3847, 0.5617, 0.706], ["Se", "4e", 0.1255, 0.6762, 0.3122], ["Se", "4e", 0.2352, 0.1062, 0.9573], ["Se", "4e", 0.3098, 0.0588, 0.5871], ["O", "4e", 0.0658, 0.536, 0.9185], ["O", "4e", 0.0564, 0.5264, 0.5892], ["O", "4e", 0.0564, 0.0646, 0.2493], ["O", "4e", 0.0795, 0.2354, 0.9826], ["O", "4e", 0.1586, 0.7416, 0.7261], ["O", "4e", 0.3728, 0.1696, 0.8754], ["O", "4e", 0.3972, 0.1293, 0.6773], ["O", "4e", 0.4059, 0.5861, 0.1114], ["O", "4e", 0.4556, 0.6105, 0.3412]], "relaxed_in": "r²SCAN+rVV10", "starting_structure": "a measured one from the Crystallography Open Database"}, "ground_state": {"method": "r²SCAN+rVV10", "program": "dft", "energy_above_hull_meV_per_atom": 0, "magnetic_order": "none"}, "notes_on_the_results": {"notes": ["Two bands meet at the valence top, to within 5 meV."]}, "run_times": {"this_property": ["r²SCAN+rVV10 single point with band energies, 6 runs (56 atoms, 12 k-points): from 13 s (bands at 2 k-points) to 4.4 min (bands at 320 k-points) on 16 vCPUs, summing to 16 min.", "BoltzTraP2, band interpolation and Boltzmann transport (56 atoms, 17 bands, 423 irreducible k-points): 4 s on 4 vCPUs (AMD EPYC).", "Together these used 4.3 vCPU-hours."]}}